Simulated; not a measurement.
{"formula": "NaLiPuCl6", "space_group": "P-31c", "property": "magnetic ground state among collinear orders", "method": {"name": "r²SCAN+rVV10", "program": "dft", "known_error": "On compounds of Ce, Yb and the actinides in our tests, it told rightly whether a magnet has a net moment or is an antiferromagnet in 29 of 41, and gave moments to 30 of 43 that have no magnetic order."}, "notes": ["The moments are spins alone, and a site's is that within a sphere whose radius is about 0.4 of its atom's shortest bond.", "The values with spin–orbit coupling rest on a further run, with no atom moved and the spins started along c. All the others leave it out. A small change in an actinide's spin doesn't show that the coupling matters little.", "A partly filled 5f shell has several states in r²SCAN, and a calculation can end in one that is up to 0.1 eV per atom above the lowest, with another gap and another ranking of the magnetic orders.", "The moments on plutonium are the spins alone, without the orbital moment, which opposes the spin and is usually as large or larger. The real moments on plutonium, and their order, may be quite different, or they may vanish.", "r²SCAN puts the filled 5f levels of plutonium too high and the empty ones too low, so the real gap may be much wider than r²SCAN's, as it was by 1.5 to 2 eV in our tests of three dioxides."], "caution": "Some of these results are doubtful; see the notes after them.", "values": {"magnetic_order": "ferromagnetic", "kind_of_order_is_decided_in_this_method": false, "net_moment_μB_per_formula_unit": 4.0, "magnetisation_T": 0.21, "site_moments_μB": {"Pu": 3.85}, "with_spin_orbit": {"sizes_of_spin_moments_μB": {"Pu": 3.67}, "net_spin_moment_μB_per_formula_unit": 3.86}, "without_it_on_the_same_k_points": {"sizes_of_spin_moments_μB": {"Pu": 3.85}, "net_spin_moment_μB_per_formula_unit": 4.0}, "list_of_orders_from_another_structure_or_filling": [{"order": "spins opposed in 2/3 of the Pu–Pu pairs at 6.57 Å and 1/3 at 7.11 Å", "energy_meV_per_magnetic_atom": -214}, {"order": "spins opposed in 2/3 of the Pu–Pu pairs at 6.57 Å and 2/3 at 7.11 Å", "energy_meV_per_magnetic_atom": -213}, {"order": "spins opposed in 2/3 of the Pu–Pu pairs at 6.57 Å and half at 7.11 Å", "energy_meV_per_magnetic_atom": -213}, {"order": "parallel spins", "energy_meV_per_magnetic_atom": 0}]}, "structure": {"cell": {"a": 6.565, "c": 12.081}, "sites": [["Na", "2b", 0, 0, 0], ["Li", "2c", "1/3", "2/3", 0.25], ["Pu", "2d", "2/3", "1/3", 0.25], ["Cl", "12i", -0.0055, 0.3482, 0.6301]], "relaxed_in": "r²SCAN+rVV10", "starting_structure": "a calculated one from the Alexandria database"}, "ground_state": {"method": "r²SCAN+rVV10", "program": "dft", "energy_above_hull_meV_per_atom": 0}, "notes_on_the_results": {"notes": ["By their coarse meshes of k-points, the list's energies can be several meV off.", "The magnetic order is undecided, since the lowest states are too close to rank with confidence. One of them has opposed spins and no net moment, and the values are for another.", "This is the lowest state found from six collinear starts. The list's distances and energies, per Pu, are from rougher runs with fewer k-points, on the structure to which parallel spins first relaxed. With the two compared states relaxed and with the full k-points, the best other state (spins opposed in none of the pairs at 6.57 Å and all at 7.11 Å) lies 0.1 meV per Pu higher. The list leaves out further states, from +0.1 up.", "Parallel spins gain 229 meV per Pu by a distortion that changes the crystal's symmetry, to which an opposed order led, and the comparison allows for that. Much of that gain may come from another filling of the f orbitals, and not from the atoms' moves.", "A distortion to a lower symmetry strains the crystal by up to 1.2% and shifts atoms by up to 0.05 Å, which is averaged out in the structure that is given.", "The list is from before parallel spins gained 229 meV per Pu, so its differences hold much of that gain, and aren't couplings of the spins."]}}